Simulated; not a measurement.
{"formula": "MgCr2O4", "space_group": "Cmcm", "property": "the elastic constants, and the bulk, shear and Young's moduli", "method": {"name": "small strains, starting from the crystal as relaxed in revPBE+D3", "program": "our DFT code", "run_in": "revPBE+D3", "as_run": ["Our DFT code strained the relaxed crystal, in revPBE+D3."], "in_general": "The cell is strained slightly along each independent direction, its atoms are relaxed, and the elastic constants are read from the stresses, in the ground state's own method and magnetic order. The moduli are Hill's means for a dense polycrystal at 0 K. They say how a perfect crystal gives at first, and nothing of when it yields or breaks. Our DFT code, VASP or ABINIT gives the forces and stresses, and our own scripts fit the constants to them. Outside our DFT code they also relax the atoms, and they correct VASP's stress for its cutoff."}, "notes": ["Our DFT code strained the relaxed crystal, in revPBE+D3."], "values": {"bulk_modulus_in_GPa": 191, "shear_modulus_in_GPa": 101, "Young's_modulus_in_GPa": 257}, "structure": {"cell": {"a": 2.81, "b": 9.544, "c": 9.699}, "sites": [["Mg", "4c", 0, 0.1127, 0.25], ["Cr", "8f", 0, 0.3664, 0.0724], ["O", "4a", 0, 0, 0], ["O", "4c", 0, 0.4602, 0.25], ["O", "8f", 0, 0.2734, 0.6153]], "relaxed_in": "revPBE+D3", "starting_structure": "a calculated one from the Materials Project"}, "notes_on_the_results": {"notes": ["Elastic constants in GPa (atoms relaxed under strains of about 1%, x along a and y in the plane of a and b, averaged over magnetic domains): C₁₁ = 347, C₁₂ = 114, C₁₃ = 72.1, C₂₂ = 356, C₂₃ = 142, C₃₃ = 369, C₄₄ = 120, C₅₅ = 48.3, C₆₆ = 125.", "A polycrystal, by Hill's mean: bulk modulus 191 GPa, shear modulus 101 GPa, Young's modulus 257 GPa, Poisson's ratio 0.28."]}, "run_times": {"this_calculation": ["Our DFT code, revPBE+D3 relaxation in a fixed cell for the elastic constants, 9 runs (28 atoms, 90 k-points, spin-polarised): from 14 s to 45 s (both of those: 5 steps) on 16 vCPUs, summing to 3.0 min."]}}